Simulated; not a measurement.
{"formula": "Fe2(OH)3Cl", "space_group": "C2/m", "property": "surface energy and band edges", "of": {"face": "(1 0 0)", "terminations": ["O2H2, with 2 Fe at 0.31 Å beneath it as cut", "Cl, with OH at 0.17 Å beneath it as cut"]}, "method": {"name": "r²SCAN+U (U = 2.5 eV on Fe) on a slab", "program": "dft"}, "notes": ["The cut breaks 6.7 Fe–O (2.05 to 2.08 Å) and 2.2 Fe–Cl (2.64 Å) bonds per nm², besides 4.4 H–Cl (2.32 Å) contacts, for the two new faces together.", "The slab's two sides differ, so its energy and stress are their means, and any pair of numbers is in the order of the terminations.", "In the slab's middle, the orbitals that have a U started from the crystal's own filling. Near its faces they went on from a thinner slab's, which had started from that too. The free atoms were slightly shaken. The outer ions' other fillings weren't searched, and one may lie lower.", "The slab is bare and stoichiometric. A learned potential (PET-OMat) chose its cut and starting positions, from which r²SCAN+U relaxed it, with its middle held.", "The remaining notes are on the crystal's structure and ground state.", "In our tests on oxides, the gap in r²SCAN with a U missed measured ones by 0.5 eV on average, and was about as often too wide as too narrow.", "r²SCAN+U can choose the wrong magnetic order, or give one to a crystal that really has none.", "With a U, an order of the d orbitals can distort a crystal far more than it really does."], "caution": "Some of these results are doubtful; see the notes after them.", "values": {"mean_surface_energy_J_per_m2": null, "ionisation_energy_eV": null, "electron_affinity_eV": null}, "structure": {"cell": {"a": 10.452, "b": 7.084, "c": 6.349, "beta": 119.04}, "sites": [["Fe", "2a", 0, 0, 0], ["Fe", "2c", 0, 0, 0.5], ["Fe", "4e", 0.25, 0.25, 0], ["O", "4i", 0.2275, 0, 0.1694], ["O", "8j", 0.0328, 0.1988, 0.7652], ["H", "4i", 0.2683, 0, 0.3423], ["H", "8j", 0.0342, 0.3035, 0.2747], ["Cl", "4i", 0.2888, 0, 0.7265]], "relaxed_in": "r²SCAN+U (U = 2.5 eV on Fe)", "starting_structure": "a calculated one from the Materials Cloud three-dimensional crystals database, as copied in the data set Massive Atomic Diversity", "slab": {"atoms": 90, "thickness_A": 22.8, "surface_cell": {"a": 6.35, "b": 7.08, "gamma": 90.0}}}, "ground_state": {"method": "r²SCAN+U", "program": "dft", "energy_above_hull_meV_per_atom": 0, "magnetic_order": "ferrimagnetic"}, "notes_on_the_results": {"notes": ["Those differ slightly, which adds to the error of any difference between the runs, and can by itself fail a check.", "The slab, or the cell that it's set against, may not have kept the crystal's state of spins and orbitals. So its figures are unreliable, and none is given as a value.", "The remaining notes are on the crystal's structure and ground state.", "The crystal's relaxation began in space group R-3m with 18 atoms in the primitive cell, and didn't keep that symmetry.", "Its opposed Fe moments are equal, as in an antiferromagnet, and it counts as ferrimagnetic only because no symmetry relates their sites."], "on_the_method": {"known_error": "None applies, since it gives no value."}}, "run_times": {"this_property": ["The learned potential PET-OMat, first guess at the structure, which DFT may not use (18 atoms): 7 s on 4 vCPUs (AMD EPYC).", "The learned potential PET-OMat, screening and relaxations of candidate slabs, 3 runs (at most 96 atoms): from 2.1 min (1 face) to 9.9 min (12 faces) on 16 vCPUs (AMD EPYC), summing to 18 min.", "r²SCAN+U single point, 11 runs (spin-polarised): from 14 s (54 atoms, 4 k-points, cell with vacuum) to 13 min (90 atoms, 12 k-points, cell with vacuum) on 16 vCPUs, summing to 28 min.", "r²SCAN+U single point, 2 runs (18 atoms, 72 k-points, spin-polarised): 28 to 45 s each on 4 vCPUs (Intel Xeon).", "r²SCAN+U relaxation in a fixed cell, 7 runs (spin-polarised): from 28 s (18 atoms, 72 k-points, 6 steps) to 4.4 min (108 atoms, 6 k-points, cell with vacuum, 9 steps) on 16 vCPUs, summing to 15 min.", "r²SCAN+U single point with band energies, 3 runs (spin-polarised, cell with vacuum): from 3.8 min (108 atoms, 8 k-points, bands at 17 k-points) to 4.3 min (90 atoms, 12 k-points, bands at 20 k-points) on 16 vCPUs, summing to 12 min.", "r²SCAN+U single point with band energies (18 atoms, 36 k-points, bands at 1 k-point, spin-polarised): 17 s on 4 vCPUs (Intel Xeon).", "HSE06 single point with band energies (18 atoms, 36 k-points, bands at 3 k-points, spin-polarised): 2.0 min on 16 vCPUs (Intel Xeon).", "HSE06 single point, with its SCF unconverged, 2 runs (4 k-points, spin-polarised, cell with vacuum): 3.7 min (54 atoms) and 12 min (72 atoms) on 16 vCPUs (AMD EPYC).", "HSE06 single point (54 atoms, 4 k-points, spin-polarised, cell with vacuum): 76 min on 16 vCPUs (Intel Xeon).", "r²SCAN+U relaxation in a fixed cell, with its SCF unconverged (54 atoms, 9 k-points, spin-polarised, cell with vacuum): 13 min on 16 vCPUs (Intel Xeon).", "r²SCAN+U relaxation in a fixed cell (54 atoms, 9 k-points, spin-polarised, cell with vacuum, 16 steps): 62 min on 32 vCPUs (Intel Xeon).", "r²SCAN+U relaxation in a fixed cell (72 atoms, 6 k-points, spin-polarised, cell with vacuum, 10 steps): 65 min on 16 vCPUs (Intel Xeon).", "HSE06 single point, unfinished (72 atoms, 4 k-points, spin-polarised, cell with vacuum): 6.3 h on 16 vCPUs (Intel Xeon).", "Together these used 199 vCPU-hours.", "These runs were for 3 cuts of its faces together."]}}